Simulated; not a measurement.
{"formula": "Sr2Co2O5", "space_group": "Ima2", "property": "the elastic constants, and the bulk, shear and Young's moduli", "method": {"name": "small strains, starting from the crystal as relaxed in LDA", "program": "our DFT code", "run_in": "LDA", "as_run": ["Our DFT code strained the relaxed crystal, in LDA."], "in_general": "The cell is strained slightly along each independent direction, its atoms are relaxed, and the elastic constants are read from the stresses, in the ground state's own method and magnetic order. The moduli are Hill's means for a dense polycrystal at 0 K. They say how a perfect crystal gives at first, and nothing of when it yields or breaks. Our DFT code, VASP or ABINIT gives the forces and stresses, and our own scripts fit the constants to them. Outside our DFT code they also relax the atoms, and they correct VASP's stress for its cutoff.", "caveats": ["The ground state's runs didn't search the filling of the open d or f shell, so a state of lower energy, perhaps with a gap, may have been missed."]}, "notes": ["Our DFT code strained the relaxed crystal, in LDA."], "caution": "Some of these results are doubtful; see the notes after them.", "structure": {"cell": {"a": 15.386, "b": 5.326, "c": 5.288}, "sites": [["Sr", "8c", 0.1099, 0.0071, 0], ["Co", "4a", 0, 0, 0.5], ["Co", "4b", 0.25, 0.5653, 0.0308], ["O", "4b", 0.25, 0.6468, 0.3541], ["O", "8c", 0.004, 0.7487, 0.2504], ["O", "8c", 0.1393, 0.0311, 0.4865]], "relaxed_in": "LDA", "starting_structure": "a measured one from the Crystallography Open Database"}, "values": {"bulk_modulus_in_GPa": 128, "shear_modulus_in_GPa": 44, "Young's_modulus_in_GPa": 118}, "notes_on_the_results": {"notes": ["Elastic constants in GPa (atoms relaxed under strains of about 2%, x along a and y in the plane of a and b): C₁₁ = 134, C₁₂ = 117, C₁₃ = 104, C₂₂ = 200, C₂₃ = 85.4, C₃₃ = 228, C₄₄ = 46.1, C₅₅ = 53.6, C₆₆ = 57.4.", "A polycrystal, by Hill's mean: bulk modulus 128 GPa, shear modulus 44.0 GPa, Young's modulus 118 GPa, Poisson's ratio 0.35.", "A strain moves atoms by up to 0.08 Å, so a constant may depend on the strain's size."]}, "run_times": {"this_calculation": ["Our DFT code, LDA relaxation in a fixed cell for the elastic constants, 7 runs (18 atoms, 11×11×11 k-mesh, spin-polarised): from 3.6 min (4 steps) to 22 min (8 steps) on 16 vCPUs, summing to 1.7 h.", "Our DFT code, LDA single point for the elastic constants (18 atoms, 11×11×11 k-mesh, spin-polarised): 3.5 min on 16 vCPUs (Intel Xeon).", "Together these used 28 vCPU-hours."]}}